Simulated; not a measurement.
{"formula": "ScPO4", "space_group": "P6_422", "property": "elastic stiffness", "method": {"name": "r²SCAN, from the stresses under small strains with the atoms relaxed, at 0 K", "program": "dft", "known_error": "In our tests of r²SCAN on semiconductors and insulators without moments, the bulk modulus was typically 6% from the measured one (167 crystals), and the shear modulus 4%, mostly too high (57)."}, "notes": ["The remaining notes are on the crystal's structure and ground state.", "The gap in r²SCAN is typically 20 to 30% too narrow, by our tests."], "caution": "Some of these results are doubtful; see the notes after them.", "values": {"bulk_modulus_GPa": null, "shear_modulus_GPa": null, "young_modulus_GPa": null, "poisson_ratio": null, "elastically_stable": null, "elastic_constants_GPa": null, "density_g_per_cm3": 2.17}, "measured": ["Measured on ScPO4 (pretulite, I41/amd): density 3.71 g/cm³ (calculated from X-ray cell)."], "structure": {"cell": {"a": 5.501, "c": 12.234}, "sites": [["Sc", "3c", 0.5, 0, 0], ["P", "3d", 0.5, 0, 0.5], ["O", "12k", 0.1842, 0.4297, 0.7612]], "relaxed_in": "r²SCAN", "starting_structure": "a calculated one from the Open Quantum Materials Database"}, "ground_state": {"method": "r²SCAN", "program": "dft", "energy_above_hull_meV_per_atom": 156, "magnetic_order": "none"}, "notes_on_the_results": {"notes": ["A strain of about 1% moves atoms by up to 0.26 Å, too far for the stresses to be taken as linear in it, so there are no reliable elastic constants. The crystal is very soft along that motion, or unstable. Atoms of the site O move furthest, one of them roughly along [22−1], under the strain ε₁ = −0.2%, ε₂ = −0.8%, ε₄ = −0.7%, ε₅ = +1.3%, ε₆ = −0.9% (x along a and y in the plane of a and b).", "A linear fit to the stresses all the same gives, in GPa, C₁₁ = 30.9, C₁₂ = 2.4, C₁₃ = 60.5, C₃₃ = 129, C₄₄ = 9.0 (atoms relaxed under strains of about 1%, x along a and y in the plane of a and b). By those the crystal would be mechanically unstable, but such a fit can't show that it is. These numbers may be far off, and don't count as results.", "The remaining notes are on the crystal's structure and ground state.", "The crystal lies 156 meV per atom above another structure of this formula, a measured one (COD 9001949) in space group I4_1/amd."]}, "run_times": {"this_property": ["r²SCAN relaxation in a fixed cell for the elastic constants, 4 runs (18 atoms, 81 k-points): from 8 s (4 steps) to 69 s (12 steps) on 16 vCPUs (Intel Xeon), summing to 2.3 min."]}}